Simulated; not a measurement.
{"formula": "Ta2O5", "space_group": "C2/c", "property": "point defect", "of": {"defect": "interstitial Mg"}, "method": {"name": "HSE06 supercell at one k-point, with the atoms relaxed from where r²SCAN left them after a search in PBEsol, and corrected for its size, with r²SCAN's changes of energy in a larger supercell of 168 atoms", "program": "VASP 6.6.1, with our DFT code for the band gap and the permittivities, and pydefect 0.10.1 for the correction", "known_error": "This sort of defect wasn't checked systematically, but donors' levels deeper than 0.1 eV were 0.3 eV from measured ones on average, and anion vacancies' 0.5 eV; those tests had no larger supercell and no relaxation in the hybrid. This method failed a later check on impurities of many sorts, though it would have passed without the cases in Ge. It missed 11 of 52 measured levels, and we allowed at most a fifth. With each missed one put at a band edge, it was off by 17% of the gap on average, and a guess of mid-gap by 24%. That leaves out 54 more, which it hadn't settled or hadn't been run for. Of the 33 in hosts other than Ge it missed 2, and was off by 9%, against that guess's 24%."}, "notes": ["Charges from +2 to 0 were calculated, in a supercell of 70 atoms whose images lie 9.7 Å apart. There, at one mean-value k-point, away from Γ, VASP relaxed 18 defect structures with PBEsol, and then, with r²SCAN, the best at each charge that the defect held. A relaxation stops, often at its first step in the second functional, once it is predicted to gain under 4 meV more in the first or 8 meV in the second, and that gain is counted. One that runs out of steps may have up to 50 meV left. The size correction (after Kumagai and Oba) uses a static permittivity of 20 to 47 by axis.", "Only its likeliest places were calculated, so a lower one may have been missed. Only the nearest neighbours are listed, so longer bonds may be left out.", "In such a compound of Ta, HSE06's gap may be too wide as well as too narrow, and the levels' depths err with it.", "The remaining notes are on the crystal's structure and ground state.", "In a wide-gap oxide of Ti, V, Nb, Ta, Mo or W, the gap in r²SCAN is typically 0 to 15% below the measured edge of absorption, by our tests."], "caution": "Some of these results are doubtful; see the notes after them.", "values": {"host_band_gap_eV": 4.7, "stable_charges": null, "transition_levels": [{"charges": "+2/+1", "above_valence_band_eV": null, "below_conduction_band_eV": null}, {"charges": "+1/0", "above_valence_band_eV": null, "below_conduction_band_eV": null}]}, "structure": {"cell": {"a": 12.82, "b": 4.867, "c": 5.534, "beta": 103.83}, "sites": [["Ta", "8f", 0.1403, 0.2463, 0.2653], ["O", "4e", 0, 0.1032, 0.25], ["O", "8f", 0.1103, 0.4452, 0.975], ["O", "8f", 0.2049, 0.0707, 0.6276]], "relaxed_in": "r²SCAN", "starting_structure": "a calculated one from the Open Quantum Materials Database"}, "ground_state": {"method": "r²SCAN", "program": "our DFT code", "energy_above_hull_meV_per_atom": 0, "magnetic_order": "none"}, "notes_on_the_results": {"notes": ["VASP then relaxed the perfect cell and two of the defect's structures in HSE06, on the same lattice. The perfect cell's atoms moved by up to 0.04 Å, which gained 0.08 eV, and the defect's structures were given the same moves beforehand. The valence-band top is the perfect cell's highest level, moved by r²SCAN's step from its k-point to the true top. The gap of 4.70 eV is HSE06's by our DFT code on r²SCAN's structure, plus the 0.01 eV by which relaxing widened it at the cell's k-point. These values leave out spin–orbit coupling, which narrows the ground state's gap by 0.04 eV.", "With r²SCAN, VASP also relaxed the states that are stable or nearly so in a larger supercell, of 168 atoms whose images lie 12.8 Å apart, and corrected them likewise. That changed their energies by 0.00 eV at +2 and −0.07 eV at +1. HSE06 wasn't run in that cell, and its energies at those charges are given the same changes.", "As the Fermi level rises through the gap, the defect's charge seems to go from +2 to +1, then 0. (+2/+1) isn't settled: at a charge of +1, the study in r²SCAN, with self-interaction taken out, traps its electron, and the hybrid binds it less than that study does, and by under 0.6 eV if at all, starting from a structure from that study. (+1/0) isn't settled: at a charge of +1, the study in r²SCAN, with self-interaction taken out, traps its electron, and the hybrid binds it less than that study does, and by under 0.6 eV if at all, starting from a structure from that study. It isn't known whether the defect can turn negative.", "Counting from the valence-band top, the study from r²SCAN's energies, in HSE06's gap of 4.69 eV on r²SCAN's structure, has (+2/+1) at 4.21 eV; (+1/0) not settled. That study's energy at a charge of +1 isn't plain r²SCAN's, whose self-interaction tends to spread a carrier. The trapped electron's energy is taken from its orbital, as calculated in the same structure without that carrier. Not all of that study's levels are settled.", "At a charge of +2, it has 6 O at 1.96 to 2.31 Å.", "The defect's own relaxation in HSE06 gained 0.01 eV at +2. With self-interaction taken out, the study in r²SCAN traps an electron 0.48 eV from the conduction-band bottom, at a charge of +1. Methods can differ by half an eV or more on such a carrier, even on one structure.", "These further numbers aren't settled. A state at a charge of +1 isn't counted, since a carrier is bound less than in r²SCAN with its self-interaction taken out. If it is counted, then by HSE06's own states, at +2 and +1, (+2/+1) lies 0.30 eV below the conduction-band bottom. The energy of so spread an electron depends on the cell. At its one k-point, the perfect crystal's lowest empty level lies 0.10 eV above the conduction-band bottom, and the electron gains up to 0.16 eV by exchange with itself.", "The functionals r²SCAN and DD-RSH-CAM agree that this defect can turn positive (a donor level), but not on its charges: in r²SCAN it is stable at a charge of +2 and +1; in DD-RSH-CAM at +2, +1 and 0. A level counts here however deep it is, and needn't dope the crystal. In r²SCAN a state at a disputed charge isn't counted, so that difference may not be real. Further charges may be stable in each. The defect has no settled list of charges in HSE06. No level has a value in two of them. These results aren't independent: each hybrid starts from r²SCAN's structures and spins and tries no other charge, and r²SCAN takes HSE06's band edges.", "Across a series of dopants between the atoms in this crystal, r²SCAN, HSE06 and DD-RSH-CAM mostly agree on the trend of the levels that all three give as values. Among 7 dopants, 13 pairs of those levels have the same charges and lie at least 5% of the gap apart in some functional, and all three put 11 of these pairs in the same order. That leaves out any level that one of them doesn't settle, on which they may agree less. On whether a dopant can turn positive, negative, both or neither anywhere in the gap, they agree for 6 of the 6 whose stable charges all three give."]}, "run_times": {"this_property": ["Our DFT code, r²SCAN single point (14 atoms, 60 k-points): 4 s on 4 vCPUs (AMD EPYC).", "Our DFT code, HSE06 single point with band energies (14 atoms, 36 k-points, bands at 7 k-points): 61 s on 16 vCPUs (AMD EPYC).", "Our DFT code, r²SCAN single point with band energies (14 atoms, 120 k-points, bands at 4 k-points): 8 s on 4 vCPUs (AMD EPYC).", "Our DFT code, r²SCAN DFPT Γ-point phonons, permittivity and Born charges with their ground state (14 atoms, 60 k-points, further k-points of its own for the field's response): 23 s on 16 vCPUs (AMD EPYC).", "pydefect, finite-size charge corrections, 20 runs: 2 to 7 s each on 4 vCPUs (AMD EPYC), summing to 55 s.", "Its runs, timed or not, include those on the perfect crystal, and the semilocal search for the defect's structures."]}}